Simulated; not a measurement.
{"formula": "NiRhPd", "space_group": "Cm", "property": "plasma frequency and Fermi velocity", "method": {"name": "r²SCAN", "program": "The DFT code and BoltzTraP2 26.3.1", "known_error": "In our tests on 28 metals, its plasma frequencies missed the measured ones by 13% in the median and were mostly too high, most of all in the magnets Fe and FeSn, at 1.7 and 2.6 times the measured."}, "notes": ["BoltzTraP2 interpolated the bands from 1897 irreducible k-points. The sums over the Fermi surface are at 300 K, without spin–orbit coupling. The plasma frequency is Drude's, unscreened. All electrons are taken to have one mean free path λ, which isn't calculated. Correlations that make electrons heavier are left out.", "These are the figures of the magnetic order that is given, and can change much with that order.", "The remaining notes are on the crystal's structure and ground state.", "r²SCAN can give a metal moments that are too large, or that the real one lacks, and can choose the wrong order."], "caution": "The crystal's structure or ground state is in some doubt; see the notes after the results.", "values": {"plasma_frequency_eV": 5.19, "rms_fermi_velocity_1e5_m_per_s": 3.64, "resistivity_times_mean_free_path_1e-16_ohm_m2": 7.8, "lowest_plasma_frequency_eV": 4.31, "highest_plasma_frequency_eV": 6.27, "resistivity_times_mean_free_path_along_best_axis_1e-16_ohm_m2": 5.33, "resistivity_times_mean_free_path_along_worst_axis_1e-16_ohm_m2": 11.2, "spin_polarisation_of_current_percent": 19}, "structure": {"cell": {"a": 8.835, "b": 2.68, "c": 7.423, "beta": 114.94}, "sites": [["Ni", "2a", 0, 0, 0], ["Ni", "2a", 0.3463, 0, 0.1648], ["Rh", "2a", 0.0017, 0, 0.4793], ["Rh", "2a", 0.6677, 0, 0.3054], ["Pd", "2a", 0.3389, 0, 0.6638], ["Pd", "2a", 0.6731, 0, 0.8476]], "relaxed_in": "r²SCAN", "starting_structure": "a calculated one from the Alexandria database"}, "ground_state": {"method": "r²SCAN", "program": "dft", "energy_above_hull_meV_per_atom": 49, "magnetic_order": "ferromagnetic"}, "notes_on_the_results": {"notes": ["The plasma frequency is 6.27 eV along b, 4.78 at 9° from [101] and 4.31 at 2° from [10−1], with a root mean square of 5.19.", "The resistivity times λ is 5.33 × 10⁻¹⁶ Ω m² along b, 9.27 at 4° from the normal to the bc plane and 11.2 at 4° from c, with a harmonic mean of 7.80.", "The mean plasma frequency is 4.01 eV for the majority spin and 3.30 eV for the minority spin, which add in squares. In these sums the two spins have 0.27 and 0.76 states per eV and atom, with root-mean-square velocities of 5.46 and 2.70 × 10⁵ m/s. With one relaxation time, the current's spin polarisation is 19%, in favour of the majority spin.", "The remaining notes are on the crystal's structure and ground state.", "The ground state leaves out spin–orbit coupling, which is strong on Rh, and can change or remove the moments, and with them the order and any gap."]}, "run_times": {"this_property": ["r²SCAN single point with band energies, 9 runs (6 atoms, 1,296 k-points, spin-polarised): from 56 s (bands at 320 k-points) to 95 s (bands at 474 k-points) on 16 vCPUs (Intel Xeon), summing to 9.8 min.", "BoltzTraP2, band interpolation and Boltzmann transport, 3 runs (6 atoms, 20 bands): from 35 s (262 irreducible k-points) to 48 s (1,897 irreducible k-points) on 4 vCPUs (Intel Xeon), summing to 2.0 min.", "Together these used 2.7 vCPU-hours."]}}